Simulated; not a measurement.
{"material": "amorphous SiO₂/largely crystalline HfO₂ with an oxide layer of 75% Al and 25% Eu", "family": "dipole layers between amorphous silica and largely crystalline hafnia", "design": {"dopant": "Eu", "codopant": "Al", "share": 75}, "added_cations_1e14_per_cm2": {"Al": 5.44, "Eu": 1.81}, "method": "Learned potentials made this structure. NEP89 quenched the two films, and PET-MAD relaxed them, and then, with every mass set to 25 u, melted the middle of the stack at 5000 K, held it at 3200 K for 4.5 ps, cooled it to 1400 K in 9 ps and then to 100 K, and relaxed it. r²SCAN in VASP at 420 eV (PAW, Γ point, dipole correction) then relaxed it for up to 12 steps, towards 0.12 eV/Å. Atoms tagged 0 stayed where the potentials put them, and those tagged 2 moved as one body. A threshold shift is the vacuum step of a blank, which is the same stack with a layer of HfO₂, less this stack's. The learned potential is poor for open 4f shells, so it melted Y in place of Eu, and only the DFT relaxation tells the two apart. There Eu is trivalent, with its 4f electrons held in the core, so their levels are left out of the gap. Our DFT code has no PAW file of Eu, Gd or Yb with 4f in the core, so VASP calculated these cells. The undoped ones are our DFT code's.", "check_against_measurements": "This method missed its check: for six elements, differences between mean shifts were 0.32 V off, where 0.25 was allowed and predicting no change gives 0.44. That supports a large change's direction, and not its size. The other quantities are unchecked. Measured with Al alone, in other stacks: +40 mV for each 10¹⁴/cm² (Suarez-Segovia et al., IEEE Electron Device Letters), and +0.12 V for 0.56 nm of its oxide (Zheng et al., IEEE Transactions on Electron Devices, 2022). No measured shift was compared for Eu.", "limits": "There is no silicon channel, gate metal or fixed charge, and the layer was put at the interface by hand. The potentials have no explicit long-range electrostatics. PET-MAD's energies favour large dipoles more than r²SCAN's do, so it probably exaggerates differences between layers. The slab's free faces can set its gap. The melt's height is fixed by an assumed volume for each oxide, which the added thickness mostly repeats.", "note": "This is one small glass. Its step scatters from glass to glass by 0.6 to 1.2 V, depending on the layer, so only the mean of many is a prediction. A state's shares are of its weight inside VASP's PAW spheres, and another division would give other shares.", "zero_of_the_shifts": "The blank only adds HfO₂ to HfO₂, which should shift nothing, yet its vacuum step lies 0.26 ± 0.05 V from that of the stack with no layer, for an unknown cause. So the zero of these shifts is unsure by about that much, and those from the blank were mostly more negative than the measured ones.", "threshold_shift_of_all_cells_V": {"mean": 0.061, "standard_error": 0.088, "cells": 125, "mean_from_the_stack_with_no_layer": 0.329}, "r2SCAN": {"vacuum_step_hafnia_less_silica_eV": -1.675, "slab_gap_eV": 4.328, "highest_filled_state_shares": {"O": 0.95, "Si": 0.0, "Hf": 0.05, "Al": 0.0, "Eu": 0.0}, "lowest_empty_state_shares": {"O": 0.12, "Si": 0.0, "Hf": 0.86, "Al": 0.0, "Eu": 0.01}, "threshold_shift_V": 0.759, "largest_force_left_eV_per_angstrom": 0.114, "dopants": {"Al": {"effective_coordination_number": 3.88, "oxygen_bond_angstrom": 1.763, "share_of_its_oxygens_on_Si": 0.4, "share_of_its_oxygens_on_Hf": 0.55}, "Eu": {"effective_coordination_number": 4.94, "oxygen_bond_angstrom": 2.31, "share_of_its_oxygens_on_Si": 0.2, "share_of_its_oxygens_on_Hf": 0.8}}, "Si_O_Si_bridges": 41, "oxygens_on_one_Si": 14, "O_O_bonds": 0}, "structure_from_the_learned_potentials": {"cell_angstrom": [10.5, 10.5, 29.0], "elements": "O O O O O O O O O O Si O O Si O Si O Si Si Si O O Si O Si Si O O O O O O O O O Si Si Si Si O O O O Si Si Si Si O O O O O O Si O Si Si Si O Si Si O O O Si O O O O O O O O O Hf O O Hf O O O O Hf Hf O Hf Hf O O O O O O O Hf Hf Hf O O O Hf O O O O Hf O O O O O Hf Hf O O O O Hf O O O Hf Hf O O Hf Hf O O O Hf O Hf O O Hf Hf O Hf O Hf O O O Al O Eu O O O Al O Al O O Eu Al O Al Al O O O O", "tags": "11111101011001100110110011000111111010000000110010101101010001010100000021221212222211112112111112211221111222121222221121212211222221111121221111111111111111111111", "positions_angstrom": [[9.025, 8.113, 13.393], [1.088, 5.458, 10.204], [2.024, 9.184, 12.832], [0.669, 10.394, 10.779], [7.898, 5.87, 12.557], [8.953, 1.744, 14.979], [4.453, 9.65, 6.877], [8.619, 9.987, 10.442], [8.537, 1.467, 6.429], [9.549, 7.054, 10.956], [2.16, 4.282, 9.928], [7.376, 3.233, 5.116], [0.946, 4.693, 7.118], [2.229, 2.765, 12.619], [5.977, 10.47, 10.652], [6.876, 3.673, 9.039], [5.668, 2.308, 6.641], [7.291, 9.818, 11.358], [1.242, 10.482, 12.266], [7.638, 4.477, 6.157], [9.444, 4.413, 11.019], [7.001, 2.091, 9.449], [7.037, 1.801, 5.901], [3.736, 7.984, 8.936], [8.002, 4.445, 11.774], [10.011, 10.154, 9.67], [4.227, 7.091, 6.53], [0.634, 2.072, 6.709], [2.06, 8.692, 7.011], [2.238, 6.705, 17.54], [2.669, 3.575, 11.283], [3.311, 5.235, 9.212], [7.82, 3.353, 12.929], [10.487, 0.291, 13.309], [9.175, 4.521, 15.335], [10.15, 5.696, 7.141], [8.418, 7.322, 12.109], [1.544, 3.213, 7.447], [5.978, 0.838, 9.288], [6.539, 0.26, 5.524], [0.088, 8.867, 8.843], [5.784, 6.479, 8.506], [7.687, 3.846, 7.655], [4.573, 2.698, 7.767], [4.161, 6.411, 12.62], [4.337, 6.521, 9.431], [0.469, 8.68, 7.261], [9.09, 5.178, 6.016], [4.42, 6.668, 11.039], [5.279, 3.87, 8.681], [4.245, 7.871, 13.466], [10.352, 9.984, 6.485], [2.336, 1.161, 12.35], [3.0, 8.746, 14.038], [9.738, 0.863, 8.616], [10.482, 4.62, 16.306], [5.798, 6.813, 6.899], [10.008, 5.691, 10.195], [4.536, 1.378, 8.723], [9.944, 0.983, 7.015], [3.575, 8.362, 7.347], [7.169, 8.198, 11.529], [6.461, 5.6, 6.07], [7.526, 10.485, 12.8], [6.073, 9.755, 6.74], [3.159, 3.104, 13.908], [9.519, 5.755, 8.634], [6.605, 8.215, 6.588], [3.15, 3.108, 7.106], [6.627, 10.364, 8.156], [1.504, 2.949, 9.035], [10.481, 7.232, 6.744], [4.66, 1.37, 22.067], [7.049, 4.471, 10.435], [1.158, 8.091, 23.457], [1.155, 9.345, 21.873], [7.58, 5.126, 17.812], [6.406, 5.506, 22.356], [0.851, 1.347, 18.838], [1.16, 6.62, 22.069], [6.406, 4.132, 23.826], [8.154, 9.347, 21.874], [9.907, 5.508, 22.356], [4.659, 2.839, 23.458], [8.252, 7.963, 18.152], [0.431, 3.159, 19.439], [5.578, 3.834, 17.34], [1.413, 4.599, 15.617], [8.157, 6.622, 22.066], [10.182, 3.464, 17.481], [6.58, 2.982, 18.869], [1.16, 4.094, 21.877], [0.556, 8.073, 18.939], [6.544, 0.362, 20.188], [8.204, 6.61, 16.735], [1.227, 9.894, 19.591], [0.919, 8.192, 16.761], [2.909, 1.692, 23.884], [2.907, 4.133, 23.835], [2.758, 5.803, 13.16], [8.015, 4.512, 19.668], [9.902, 1.693, 23.884], [2.909, 6.943, 23.884], [2.999, 5.946, 20.345], [9.953, 5.249, 20.028], [5.375, 9.317, 16.024], [4.7, 5.468, 18.195], [6.407, 9.383, 23.832], [8.158, 1.375, 22.058], [4.657, 6.622, 22.065], [6.12, 8.361, 19.748], [9.905, 0.257, 22.357], [4.8, 6.745, 19.8], [6.406, 6.941, 23.883], [9.907, 6.943, 23.882], [4.663, 9.346, 21.872], [4.654, 4.094, 21.875], [2.907, 0.257, 22.356], [3.527, 8.296, 19.414], [9.828, 10.194, 20.238], [1.156, 1.37, 22.073], [4.67, 9.874, 19.558], [4.659, 8.091, 23.456], [4.809, 10.411, 17.59], [2.908, 9.384, 23.825], [8.157, 2.841, 23.453], [8.039, 9.277, 19.587], [6.451, 5.58, 20.292], [8.157, 4.099, 21.871], [6.412, 1.69, 23.881], [8.156, 8.092, 23.458], [9.906, 4.135, 23.828], [6.41, 0.254, 22.356], [1.041, 1.544, 15.603], [9.951, 9.372, 15.984], [8.708, 9.845, 14.249], [1.362, 6.2, 19.307], [1.687, 9.918, 17.506], [1.157, 2.843, 23.461], [2.968, 0.259, 20.23], [2.908, 5.505, 22.361], [9.902, 9.384, 23.829], [8.92, 2.661, 19.754], [6.836, 6.583, 15.378], [5.843, 5.33, 14.711], [4.198, 5.237, 15.59], [2.952, 1.078, 16.378], [6.515, 3.794, 15.454], [4.158, 2.633, 17.101], [0.686, 3.031, 13.077], [2.771, 4.695, 14.524], [3.791, 9.985, 14.882], [8.07, 3.306, 14.649], [1.738, 4.351, 18.766], [8.172, 0.364, 18.267], [10.002, 0.947, 17.029], [0.083, 1.857, 14.175], [5.343, 5.445, 13.104], [3.807, 6.352, 16.905], [7.543, 1.602, 19.347], [10.246, 6.216, 16.867], [7.215, 9.597, 15.527], [4.853, 7.71, 16.85], [2.139, 8.024, 15.207]]}, "structure_after_r2SCAN": {"cell_angstrom": [10.5, 10.5, 29.0], "elements": "O O O O O O O O O O Si O O Si O Si O Si Si Si O O Si O Si Si O O O O O O O O O Si Si Si Si O O O O Si Si Si Si O O O O O O Si O Si Si Si O Si Si O O O Si O O O O O O O O O Hf O O Hf O O O O Hf Hf O Hf Hf O O O O O O O Hf Hf Hf O O O Hf O O O O Hf O O O O O Hf Hf O O O O Hf O O O Hf Hf O O Hf Hf O O O Hf O Hf O O Hf Hf O Hf O Hf O O O Al O Eu O O O Al O Al O O Eu Al O Al Al O O O O", "tags": "11111101011001100110110011000111111010000000110010101101010001010100000021221212222211112112111112211221111222121222221121212211222221111121221111111111111111111111", "positions_angstrom": [[9.155, 8.158, 13.325], [1.126, 5.421, 10.225], [2.181, 9.228, 12.677], [0.755, 10.473, 10.7], [8.0, 5.842, 12.57], [8.988, 1.642, 14.779], [4.453, 9.65, 6.877], [8.684, 10.005, 10.522], [8.537, 1.467, 6.429], [9.612, 7.024, 10.946], [2.213, 4.284, 9.882], [7.376, 3.233, 5.116], [0.946, 4.693, 7.118], [2.39, 2.796, 12.503], [6.014, 10.453, 10.649], [6.876, 3.673, 9.039], [5.668, 2.308, 6.641], [7.312, 9.787, 11.369], [1.382, 10.538, 12.164], [7.638, 4.477, 6.157], [9.465, 4.373, 10.958], [6.992, 2.098, 9.471], [7.037, 1.801, 5.901], [3.736, 7.984, 8.936], [8.03, 4.439, 11.709], [10.038, 10.167, 9.671], [4.227, 7.091, 6.53], [0.634, 2.072, 6.709], [2.06, 8.692, 7.011], [2.372, 6.818, 17.327], [2.882, 3.6, 11.188], [3.29, 5.257, 9.1], [7.832, 3.284, 12.793], [10.639, 0.365, 13.218], [9.583, 4.222, 14.904], [10.15, 5.696, 7.141], [8.5, 7.31, 12.099], [1.544, 3.213, 7.447], [5.978, 0.838, 9.288], [6.539, 0.26, 5.524], [0.088, 8.867, 8.843], [5.784, 6.479, 8.506], [7.687, 3.846, 7.655], [4.573, 2.698, 7.767], [4.29, 6.407, 12.495], [4.337, 6.506, 9.355], [0.469, 8.68, 7.261], [9.09, 5.178, 6.016], [4.504, 6.628, 10.934], [5.279, 3.87, 8.681], [4.428, 7.89, 13.264], [10.352, 9.984, 6.485], [2.516, 1.19, 12.265], [3.236, 8.831, 13.834], [9.738, 0.863, 8.616], [10.629, 4.805, 16.004], [5.798, 6.813, 6.899], [10.051, 5.664, 10.175], [4.536, 1.378, 8.723], [9.944, 0.983, 7.015], [3.575, 8.362, 7.347], [7.23, 8.161, 11.519], [6.461, 5.6, 6.07], [7.494, 10.41, 12.855], [6.073, 9.755, 6.74], [3.284, 3.109, 13.863], [9.519, 5.755, 8.634], [6.605, 8.215, 6.588], [3.15, 3.108, 7.106], [6.627, 10.364, 8.156], [1.504, 2.949, 9.035], [10.481, 7.232, 6.744], [4.921, 1.771, 21.784], [7.065, 4.528, 10.394], [1.418, 8.492, 23.174], [1.416, 9.746, 21.591], [7.887, 5.66, 17.524], [6.667, 5.908, 22.073], [1.138, 1.632, 18.634], [1.421, 7.021, 21.786], [6.667, 4.533, 23.544], [8.414, 9.748, 21.591], [10.168, 5.909, 22.074], [4.92, 3.241, 23.175], [8.621, 8.293, 18.104], [0.646, 3.427, 19.189], [5.739, 4.145, 17.128], [1.645, 4.78, 15.501], [8.418, 7.024, 21.784], [10.359, 3.844, 17.335], [6.823, 3.405, 18.613], [1.421, 4.495, 21.594], [0.884, 8.306, 18.71], [6.737, 0.772, 19.947], [8.387, 7.26, 16.429], [1.548, 10.153, 19.325], [1.172, 8.346, 16.582], [3.17, 2.093, 23.601], [3.168, 4.534, 23.552], [2.889, 5.826, 13.048], [8.266, 4.931, 19.308], [10.163, 2.094, 23.601], [3.17, 7.344, 23.602], [3.289, 6.319, 20.092], [10.2, 5.606, 19.794], [5.595, 9.476, 15.796], [4.907, 5.775, 17.983], [6.668, 9.784, 23.549], [8.418, 1.776, 21.775], [4.918, 7.023, 21.782], [6.334, 8.753, 19.443], [10.166, 0.658, 22.074], [5.054, 7.118, 19.51], [6.667, 7.342, 23.6], [10.168, 7.344, 23.6], [4.924, 9.747, 21.589], [4.915, 4.496, 21.593], [3.168, 0.658, 22.074], [3.745, 8.684, 19.147], [10.119, 10.481, 19.91], [1.417, 1.771, 21.791], [4.913, 10.249, 19.272], [4.92, 8.492, 23.173], [5.079, 10.663, 17.268], [3.168, 9.785, 23.542], [8.418, 3.242, 23.17], [8.268, 9.665, 19.386], [6.717, 5.991, 20.015], [8.418, 4.5, 21.588], [6.673, 2.091, 23.598], [8.417, 8.493, 23.175], [10.166, 4.536, 23.545], [6.67, 0.656, 22.073], [1.135, 1.798, 15.38], [10.111, 9.367, 15.814], [8.892, 9.916, 14.154], [1.593, 6.424, 19.161], [1.823, 10.168, 17.211], [1.418, 3.244, 23.178], [3.229, 0.613, 19.969], [3.169, 5.906, 22.078], [10.163, 9.786, 23.546], [9.128, 3.024, 19.501], [6.985, 6.727, 15.181], [6.1, 5.439, 14.511], [4.43, 5.363, 15.438], [3.211, 1.434, 15.856], [6.738, 3.921, 15.309], [4.378, 2.886, 16.916], [0.837, 3.075, 12.838], [2.984, 4.775, 14.424], [4.069, 10.104, 14.563], [8.182, 3.262, 14.49], [2.035, 4.586, 18.665], [8.301, 0.714, 18.031], [10.274, 1.015, 16.911], [0.116, 2.026, 13.994], [5.448, 5.399, 12.96], [3.948, 6.544, 16.678], [7.741, 1.998, 19.095], [10.278, 6.455, 16.298], [7.544, 9.306, 15.57], [4.922, 7.963, 16.629], [2.426, 8.159, 15.062]]}, "run_times": ["melt and quench of 2 cells with the learned potential PET-MAD, 64 runs (164 atoms): 3,118 to 6,490 s each on 4 vCPUs (AMD EPYC).", "r²SCAN relaxation in VASP, 128 runs (164 atoms): 824 to 10,440 s each on 16 vCPUs (AMD EPYC, Intel Xeon).", "HSE06 single point in VASP, 4 runs (164 atoms): 1,146 to 2,116 s each on 16 vCPUs (AMD EPYC)."]}